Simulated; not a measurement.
{"formula": "Sb2S3", "space_group": "Pnma", "property": "a dopant's or impurity's charge states, levels and formation energy", "of": {"defect": "Ni on Sb's site", "site": ["Sb", "4c", 0.029, 0.25, 0.1735]}, "series": ["Guests on Sb's site in Sb2S3 (Pnma)", "Ni on Sb's site in different crystals"], "results": {"r²SCAN+rVV10": {"method": {"name": "r²SCAN+rVV10 supercell at one k-point, searched from several starting structures in PBEsol, corrected for its size, and set against HSE06's band edges, with the energies of the states that are stable or nearly so from a larger supercell of 120 atoms at four k-points", "program": "VASP 6.6.1 for the supercells and the alignment of the band edges, and our DFT code for the host's permittivities, gap in HSE06 and competing phases, with our own scripts for the search, the relaxations and the size correction", "known_error": "As it's run here, against 45 measured levels of 3d metals on a site (19 in Si or Ge), this method was 0.21 eV off on average, or 17% of the gap (101% at worst), and mostly too high, where guessing mid-gap is 24% off. Any that it didn't find in the gap (8) count as at its edge. That missed our pass mark, since it often mistook the change from one guest to another. As it's run here, 30 levels of 3d metals were 0.19 eV from measured ones on average, or 22% of their mean depth, and mostly too high. Any that it didn't find in the gap (1) count as at its edge. The tests of the method as it's run here weren't blind: the calculation, and our rules for which values count, were refined after results on those cases had been seen, though nothing was fitted to them. With earlier builds and no larger supercell, a blind test passed our mark on 28 levels of Ti to Cu, nearly all in tetrahedral semiconductors, whose depths were 0.18 eV from measured ones on average (21% of the mean depth), though both in gaps of over 3.5 eV were 0.8 eV too high. Formation energies were checked only for 8 interstitial 3d metals in Si, and were 0.43 eV (16%) from measured ones on average, and mostly too low.", "formation_energies": "They are VASP's, all shifted by under 0.01 eV, which is our DFT code's difference from it on single points at a charge of −1, each with its own elements. That is because VASP's PAW files here are lighter."}, "values": {"host_band_gap_in_HSE06_eV": 1.83, "stable_charges": [3, 1, -1, -2, -3], "transition_levels": [{"charges": "+3/+1", "above_valence_band_eV": 0.29, "below_conduction_band_eV": 1.54}, {"charges": "+1/-1", "above_valence_band_eV": 0.55, "below_conduction_band_eV": 1.28}, {"charges": "-1/-2", "above_valence_band_eV": 1.23, "below_conduction_band_eV": 0.59}, {"charges": "-2/-3", "above_valence_band_eV": 1.43, "below_conduction_band_eV": 0.4}], "formation_energy_with_fermi_level_at_valence_band_top_eV": {"+3": 0.18, "+2": 0.7, "+1": 0.76, "0": 1.54, "-1": 1.86, "-2": 3.09, "-3": 4.52}, "formation_energy_with_fermi_level_in_mid_gap_eV": 0.94, "growth_for_these_energies": {"favours_the_defect": "most", "chemical_potentials_from_elements_at_0_K_eV": {"Ni": -0.71, "Sb": -0.27}, "in_equilibrium_with": ["solid NiS₂ from the Materials Project", "solid Ni₃S₄ from the Materials Project"]}, "unpaired_electrons": {"+3": 0, "+1": 0, "-1": 0, "-2": 1, "-3": 0}, "capture_of_a_carrier": {"check_of_the_relaxation_energy": {"method": "r²SCAN+rVV10 in VASP, on its own structures, corrected for each cell's size", "in_the_first_supercell_at_one_k_point_eV": 0.98, "in_120_atoms_with_four_k_points_eV": 0.87, "note": "If the defect's level is nearly degenerate, those four can hide a real Jahn–Teller distortion, and that cell's value may itself be too low."}, "charge_before": 1, "captures": "electron", "zero_phonon_line_eV": 1.05, "relaxation_energy_eV": 0.98, "mean_phonon_energy_meV": null, "huang_rhys_factor": null, "classical_barrier_to_nonradiative_capture_eV": null, "emission_peak_if_radiative_eV": null, "emission_width_at_300_K_eV": null}}, "bader_charges": {"method": "Bader's partition of r²SCAN+rVV10's density in our DFT code, on VASP's structures and spins, in units of e. They are usually much smaller than formal charges.", "by_the_cell's_charge": {"+3": {"guest": 0.6, "atom_that_it_replaces": 1.28, "nearest_neighbours": [{"element": "S", "count": 4, "mean_charge": -0.49, "in_the_perfect_crystal": -0.85}]}, "+1": {"atom_that_it_replaces": 1.28, "nearest_neighbours": [{"element": "S", "count": 4, "mean_charge": -0.56, "in_the_perfect_crystal": -0.85}]}, "−1": {"guest": 0.6, "atom_that_it_replaces": 1.28, "nearest_neighbours": [{"element": "S", "count": 4, "mean_charge": -0.78, "in_the_perfect_crystal": -0.85}]}, "−2": {"guest": 0.51, "atom_that_it_replaces": 1.28, "nearest_neighbours": [{"element": "S", "count": 3, "mean_charge": -0.88, "in_the_perfect_crystal": -0.85}]}, "−3": {"guest": 0.31, "atom_that_it_replaces": 1.28, "nearest_neighbours": [{"element": "Sb", "count": 1, "mean_charge": 1.12, "in_the_perfect_crystal": 1.29}, {"element": "S", "count": 3, "mean_charge": -0.87, "in_the_perfect_crystal": -0.85}]}}}, "second_code": {"method": "Our DFT code repeated the stable states in r²SCAN+rVV10 as single points on VASP's structures and spins, with its own PAW files and its own energies of the elements. It then searched each for a lower electronic state, with the spin free and the atoms held. The structures, the band edges, any change in a larger supercell and any hydrogen-like estimate are taken from the first calculation, so those aren't checked.", "levels_above_valence_band": {"(+3/+1)": {"VASP_eV": 0.29, "dft_eV": 0.29, "difference_as_percent_of_the_gap": 0.4}, "(+1/−1)": {"VASP_eV": 0.55, "dft_eV": 0.54, "difference_as_percent_of_the_gap": -0.5}, "(−1/−2)": {"VASP_eV": 1.23, "dft_eV": 1.25, "difference_as_percent_of_the_gap": 1.1}, "(−2/−3)": {"VASP_eV": 1.43, "dft_eV": 1.45, "difference_as_percent_of_the_gap": 1.5}}, "formation_energy_from_the_elements_in_mid_gap": {"VASP_eV": 0.5, "dft_eV": 0.5, "difference_as_percent": -0.2}, "search_by_charge": {"+3": "It found no state more than 0.05 eV lower.", "+1": "It found no state more than 0.05 eV lower.", "−1": "It found no state more than 0.05 eV lower.", "−2": "It found no state more than 0.05 eV lower.", "−3": "It found no state more than 0.05 eV lower."}}, "g0w0": {"method": "Our DFT code ran G₀W₀ from r²SCAN, without spin–orbit coupling, on the host's own cell, with a k-mesh of 4×2×2, and on the defect's closed shells, with the supercell's 60 sites and one k-point. A closed shell's quasiparticle gives the level with the atoms held, and our own code corrects that for the cell's size, taking its charge as a point. VASP's energy of the relaxation that follows is added where an electron leaves, and subtracted where one arrives. A level that takes several electrons at once is the mean of its steps. These levels weren't converged in the cell's size or checked against measurements, and a d or f level can depend strongly on the functional from which G₀W₀ starts.", "host's_gap_eV": 1.91, "levels": {"(+1/−1)": {"r²SCAN+rVV10's_level_as_percent_of_HSE06's_gap": 30, "G₀W₀'s_level_above_its_valence_band_eV": 0.63, "as_percent_of_its_gap": 33, "steps": [{"from_charge": 1, "to_charge": 0, "G₀W₀'s_level_with_the_atoms_held_eV": 1.95, "r²SCAN+rVV10's_relaxation_energy_eV": 0.98, "change_in_a_larger_supercell_eV": -0.01}, {"from_charge": -1, "to_charge": 0, "G₀W₀'s_level_with_the_atoms_held_eV": 0.17, "r²SCAN+rVV10's_relaxation_energy_eV": 0.19, "change_in_a_larger_supercell_eV": -0.05}]}, "(−1/−2)": {"r²SCAN+rVV10's_level_as_percent_of_HSE06's_gap": 68, "G₀W₀'s_level_above_its_valence_band_eV": 1.46, "as_percent_of_its_gap": 76, "steps": [{"from_charge": -1, "to_charge": -2, "G₀W₀'s_level_with_the_atoms_held_eV": 1.75, "r²SCAN+rVV10's_relaxation_energy_eV": 0.45, "change_in_a_larger_supercell_eV": 0.16}]}, "(−2/−3)": {"r²SCAN+rVV10's_level_as_percent_of_HSE06's_gap": 78, "G₀W₀'s_level_above_its_valence_band_eV": 1.51, "as_percent_of_its_gap": 79, "steps": [{"from_charge": -3, "to_charge": -2, "G₀W₀'s_level_with_the_atoms_held_eV": 1.11, "r²SCAN+rVV10's_relaxation_energy_eV": 0.34, "change_in_a_larger_supercell_eV": 0.07}]}}}}, "HSE06": {"method": {"name": "HSE06 supercell at one k-point, with the atoms relaxed from where r²SCAN+rVV10 left them after a search in PBEsol, and also from where the other hybrid did, and corrected for its size, with r²SCAN+rVV10's changes of energy in a larger supercell of 120 atoms at four k-points", "program": "Our DFT code, after the semilocal runs in VASP 6.6.1, with our own scripts for the search, the relaxations and the size correction", "known_error": "As it's run here, against 45 measured levels of 3d metals on a site (19 in Si or Ge), this method was 0.18 eV off on average, or 16% of the gap (101% at worst), where guessing mid-gap is 24% off. Any that it didn't find in the gap (7) count as at its edge. That missed our pass mark, since it often mistook the change from one guest to another. As it's run here, 30 levels of 3d metals were 0.18 eV from measured ones on average, or 21% of their mean depth. Any that it didn't find in the gap (5) count as at its edge. The tests of the method as it's run here weren't blind: the calculation, and our rules for which values count, were refined after results on those cases had been seen, though nothing was fitted to them."}, "values": {"host_band_gap_eV": 1.84, "stable_charges": null, "transition_levels": [{"charges": "+3/+1", "above_valence_band_eV": null, "below_conduction_band_eV": null}, {"charges": "+1/-1", "above_valence_band_eV": null, "below_conduction_band_eV": null}, {"charges": "-1/-2", "above_valence_band_eV": 1.36, "below_conduction_band_eV": 0.48}], "capture_of_a_carrier": {"charge_before": -2, "captures": "hole", "zero_phonon_line_eV": 1.36, "relaxation_energy_eV": 0.6, "mean_phonon_energy_meV": 15, "huang_rhys_factor": 39.7, "classical_barrier_to_nonradiative_capture_eV": 0.24, "emission_peak_if_radiative_eV": 0.76}}}, "DD-RSH-CAM": {"method": {"name": "DD-RSH-CAM supercell at one k-point, with the atoms relaxed from where r²SCAN+rVV10 left them after a search in PBEsol, and also from where the other hybrid did, and corrected for its size, with r²SCAN+rVV10's changes of energy in a larger supercell of 120 atoms at four k-points", "program": "Our DFT code, after the semilocal runs in VASP 6.6.1, with our own scripts for the search, the relaxations and the size correction", "known_error": "As it's run here, against 42 measured levels of 3d metals on a site (19 in Si or Ge), this method was 0.23 eV off on average, or 19% of the gap (89% at worst), where guessing mid-gap is 24% off. Any that it didn't find in the gap (7) count as at its edge. That missed our pass mark, since it often mistook the change from one guest to another. It gave no value for 3 more. As it's run here, 27 levels of 3d metals were 0.44 eV from measured ones on average, or 51% of their mean depth. We count that as a miss. Any that it didn't find in the gap (7) count as at its edge. It gave no value for 3 more, which may be the harder ones. The tests of the method as it's run here weren't blind: the calculation, and our rules for which values count, were refined after results on those cases had been seen, though nothing was fitted to them."}, "values": {"host_band_gap_eV": 1.81, "stable_charges": null, "transition_levels": [{"charges": "+3/+1", "above_valence_band_eV": null, "below_conduction_band_eV": null}, {"charges": "+1/-1", "above_valence_band_eV": null, "below_conduction_band_eV": null}]}}}, "formation_energy_from_the_elements_in_mid_gap": {"about": "The guest comes from its element at 0 K, and any atom that it replaces returns to its own, so no compound limits their chemical potentials. The Fermi level is in the middle of HSE06's gap, and each method has its own lowest charge there. The elements have r²SCAN's structures and magnetic orders in each method, but for weak moments and moves worth under 0.05 eV, and any change that r²SCAN found in a larger supercell is added in each. Unless it's noted otherwise, the r²SCAN and rev-vdW-DF2 values are VASP's, shifted by our DFT code's difference from it on single points in r²SCAN. The HSE06 value comes from the same code and supercells as its levels, with no dispersion forces. The rev-vdW-DF2 value comes from single points in VASP on r²SCAN's structures and spins, at each charge within 0.5 eV of the lowest in r²SCAN. HSE06's and rev-vdW-DF2's formation energies haven't been checked against measurements.", "r²SCAN+rVV10": {"program": "VASP, shifted towards our DFT code", "charge": -1, "energy_eV": 0.5}, "HSE06": {"no_value": "It isn't settled in this method."}, "rev-vdW-DF2": {"program": "VASP, shifted towards our DFT code", "charge": -1, "energy_eV": 0.63}, "agreement": {"on_the_sign": "they agree", "spread_eV": 0.13, "spread_as_percent_of_the_mean_size": 23}}, "explaining_quantities": {"about": "These are for the first supercell, and the charges that came out stable, except those whose energy is only an estimate. Each functional relaxes from the last one's structure, and stops once it's predicted to gain under 8 meV more (16 in r²SCAN, after its first step), so distances may be a few hundredths of an Å off its own minimum, or still the last one's. One k-point can split bonds that should be equal, by as much as 6% for a soft centre in a narrow gap, and so a splitting of that size doesn't show a real distortion. A guest's move off its site may be false too. Orbitals are Kohn–Sham ones at the supercell's one k-point, which misses the band edges, and count from that functional's own valence-band top with no correction for the cell's charge, so they aren't transition levels. The nearest atoms needn't all be bonded.", "host_band_edges_on_r²SCAN+rVV10's_structure_with_the_mean_potentials_aligned": {"r²SCAN+rVV10": {"valence_band_top_eV": 0.0, "conduction_band_bottom_eV": 1.45}, "HSE06": {"valence_band_top_eV": -0.23}}, "host_static_permittivity_in_r²SCAN_principal_values": [11.1, 76.5, 126.2], "r²SCAN+rVV10": {"moments_and_shares": "within VASP's atomic spheres", "nearest_atoms_of_the_replaced_atom_Å": {"S": [2.53, 2.54, 2.55, 3.11, 3.13, 3.16]}, "by_charge": {"+3": {"nearest_atoms_Å": {"S": [2.1, 2.18, 2.19, 2.19], "Sb": [3.35, 3.52]}, "guest_off_its_site_Å": 1.42, "largest_move_of_a_host_atom_Å": 2.1, "the_cell's_moment_μB": 0, "highest_filled_orbital": {"eV": -0.12, "percent_on_the_guest": 18}, "lowest_empty_orbital": {"percent_on_the_guest": 9}}, "+1": {"nearest_atoms_Å": {"S": [2.15, 2.16, 2.17, 2.18], "Sb": [3.49, 3.67]}, "guest_off_its_site_Å": 1.13, "largest_move_of_a_host_atom_Å": 1.37, "the_cell's_moment_μB": 0, "highest_filled_orbital": {"eV": 0.05, "percent_on_the_guest": 39}, "lowest_empty_orbital": {"eV": 1.35, "percent_on_the_guest": 47}}, "-1": {"nearest_atoms_Å": {"S": [2.19, 2.19, 2.21, 2.26], "Sb": [3.44, 3.76]}, "guest_off_its_site_Å": 1.03, "largest_move_of_a_host_atom_Å": 0.76, "the_cell's_moment_μB": 0, "highest_filled_orbital": {"eV": 0.12, "percent_on_the_guest": 40}, "lowest_empty_orbital": {"eV": 1.21, "percent_on_the_guest": 52}}, "-2": {"nearest_atoms_Å": {"S": [2.18, 2.18, 2.19, 3.65, 3.95], "Sb": [2.75]}, "guest_off_its_site_Å": 1.5, "largest_move_of_a_host_atom_Å": 0.2, "the_cell's_moment_μB": 1, "moment_on_the_guest_μB": 0.76, "highest_filled_orbital": {"percent_on_the_guest": 72}, "lowest_empty_orbital": {"eV": 1.45, "percent_on_the_guest": 63}}, "-3": {"nearest_atoms_Å": {"S": [2.17, 2.17, 2.2, 3.7, 3.85], "Sb": [2.5]}, "guest_off_its_site_Å": 1.64, "largest_move_of_a_host_atom_Å": 0.25, "the_cell's_moment_μB": 0, "highest_filled_orbital": {"eV": 0.85, "percent_on_the_guest": 60}, "lowest_empty_orbital": {"eV": 1.77, "percent_on_the_guest": 12}}}}, "HSE06": {"moments_and_shares": "Hirshfeld's and Voronoi's, in our DFT code", "nearest_atoms_of_the_replaced_atom_Å": {"S": [2.51, 2.53, 2.53, 3.12]}, "by_charge": {"+3": {"is_settled": false, "nearest_atoms_Å": {"S": [2.11, 2.18, 2.19, 2.2]}, "guest_off_its_site_Å": 1.51, "largest_move_of_a_host_atom_Å": 2.22, "the_cell's_moment_μB": 0, "highest_filled_orbital": {"eV": -0.2, "percent_on_the_guest": 1}, "lowest_empty_orbital": {"eV": 1.12, "percent_on_the_guest": 2}}, "+1": {"is_settled": false, "nearest_atoms_Å": {"S": [2.17, 2.18, 2.19, 2.21]}, "guest_off_its_site_Å": 1.1, "largest_move_of_a_host_atom_Å": 1.38, "the_cell's_moment_μB": 0, "highest_filled_orbital": {"eV": -0.13, "percent_on_the_guest": 3}, "lowest_empty_orbital": {"eV": 2.07, "percent_on_the_guest": 24}}, "-1": {"is_settled": false, "nearest_atoms_Å": {"S": [2.33, 2.33, 2.37, 2.46]}, "guest_off_its_site_Å": 0.64, "largest_move_of_a_host_atom_Å": 0.46, "the_cell's_moment_μB": 2, "moment_on_the_guest_μB": 1.59, "highest_filled_orbital": {"eV": -0.07, "percent_on_the_guest": 3}, "lowest_empty_orbital": {"eV": 1.93, "percent_on_the_guest": 67}}, "-2": {"is_settled": false, "nearest_atoms_Å": {"S": [2.27, 2.27, 2.27], "Sb": [2.96]}, "guest_off_its_site_Å": 1.34, "largest_move_of_a_host_atom_Å": 0.29, "the_cell's_moment_μB": 1, "moment_on_the_guest_μB": 0.92, "highest_filled_orbital": {"eV": 0.15, "percent_on_the_guest": 60}, "lowest_empty_orbital": {"eV": 2.22, "percent_on_the_guest": 1}}}}, "DD-RSH-CAM": {"moments_and_shares": "Hirshfeld's and Voronoi's, in our DFT code", "nearest_atoms_of_the_replaced_atom_Å": {"S": [2.51, 2.53, 2.53, 3.12]}, "by_charge": {"+3": {"is_settled": false, "nearest_atoms_Å": {"S": [2.32, 2.34, 2.35, 2.38]}, "guest_off_its_site_Å": 1.31, "largest_move_of_a_host_atom_Å": 2.17, "the_cell's_moment_μB": 2, "moment_on_the_guest_μB": 1.79, "highest_filled_orbital": {"eV": -0.21, "percent_on_the_guest": 2}, "lowest_empty_orbital": {"eV": 1.13, "percent_on_the_guest": 1}}, "+1": {"is_settled": false, "nearest_atoms_Å": {"S": [2.34, 2.38, 2.39, 2.43]}, "guest_off_its_site_Å": 0.7, "largest_move_of_a_host_atom_Å": 1.11, "the_cell's_moment_μB": 2, "moment_on_the_guest_μB": 1.8, "highest_filled_orbital": {"eV": -0.16, "percent_on_the_guest": 0}, "lowest_empty_orbital": {"eV": 2.06, "percent_on_the_guest": 1}}, "-1": {"is_settled": false, "nearest_atoms_Å": {"S": [2.38, 2.39, 2.43, 2.51]}, "guest_off_its_site_Å": 0.64, "largest_move_of_a_host_atom_Å": 0.4, "the_cell's_moment_μB": 2, "moment_on_the_guest_μB": 1.83, "highest_filled_orbital": {"eV": -0.12, "percent_on_the_guest": 1}, "lowest_empty_orbital": {"eV": 2.23, "percent_on_the_guest": 0}}}}}, "structure": {"host": {"relaxed_in": "r²SCAN+rVV10", "relaxed_by": "our DFT code", "cell": {"a": 11.467, "b": 3.841, "c": 11.223}, "sites": [["Sb", "4c", 0.029, 0.25, 0.1735], ["Sb", "4c", 0.3524, 0.25, 0.9652], ["S", "4c", 0.0497, 0.25, 0.6223], ["S", "4c", 0.2047, 0.25, 0.3092], ["S", "4c", 0.3759, 0.25, 0.561]], "starting_structure": "a calculated one from the Materials Project"}, "defect_in_r²SCAN+rVV10": {"supercell_vectors_Å": [[0.0, 0.0, -11.223], [0.0, -11.467, 0.0], [-11.522, 0.0, 0.0]], "the_16_nearest_atoms_from_the_guest_by_charge_Å": {"+3": [["S", -0.65, 1.81, -0.86], ["S", -2.08, 0.66, -0.03], ["S", 2.08, 0.66, 0.14], ["S", 0.02, -1.83, 1.2], ["Sb", 1.99, -0.92, 2.53], ["Sb", -1.96, -1.01, 2.74], ["Sb", -0.2, 3.72, 1.06], ["Sb", 3.67, -0.57, -1.27], ["S", 1.63, 2.8, 2.6], ["S", 1.74, -1.31, -3.64], ["S", -1.98, 2.77, 2.61], ["S", -0.16, -3.98, -1.61], ["S", -1.91, -1.26, -3.64], ["Sb", -4.04, -0.55, -1.67], ["S", -3.86, -2.02, 1.22], ["S", 3.81, -2.2, 1.25]], "+1": [["S", -2.01, 0.75, -0.07], ["S", 0.02, -1.66, 1.38], ["S", 2.04, 0.68, 0.28], ["S", -0.7, 1.5, -1.42], ["Sb", 2.02, -0.83, 2.72], ["Sb", -1.9, -0.91, 3.01], ["Sb", -0.03, 3.45, 1.27], ["Sb", 3.75, -0.5, -1.06], ["S", -1.91, -1.36, -3.34], ["S", 1.83, -1.33, -3.45], ["Sb", -3.94, -0.61, -1.3], ["S", -0.04, -4.0, -1.28], ["S", 1.9, 2.75, 3.0], ["S", -1.97, 2.72, 2.99], ["S", -3.81, -1.97, 1.45], ["S", 3.88, -2.12, 1.51]], "-1": [["S", 2.08, 0.48, 0.49], ["S", -2.07, 0.54, 0.5], ["S", -0.01, -1.66, 1.47], ["S", -0.01, 1.18, -1.92], ["Sb", 0.03, 3.11, 1.48], ["Sb", 1.97, -1.02, 3.04], ["Sb", -2.0, -1.04, 3.05], ["Sb", -3.82, -0.68, -0.74], ["Sb", 3.86, -0.7, -0.75], ["S", 1.89, -1.62, -3.12], ["S", -1.9, -1.63, -3.13], ["Sb", 1.84, 0.72, -3.75], ["Sb", -1.85, 0.71, -3.79], ["S", 0.0, -4.31, -1.04], ["S", -1.91, 2.49, 3.23], ["S", 1.95, 2.49, 3.23]], "-2": [["S", -2.04, -0.21, 0.75], ["S", 2.03, -0.24, 0.76], ["S", -0.01, 0.73, -2.07], ["Sb", 0.01, 2.29, 1.52], ["S", -0.01, -3.09, 1.96], ["S", -1.91, 3.46, -0.08], ["S", 1.91, 3.46, -0.08], ["Sb", -3.78, -1.35, -0.59], ["Sb", 3.8, -1.35, -0.57], ["S", -1.89, -2.28, -2.92], ["S", 1.89, -2.28, -2.93], ["Sb", 1.86, 0.04, -3.75], ["Sb", -1.86, 0.04, -3.76], ["Sb", 1.88, -2.0, 3.23], ["S", -1.91, 1.7, 3.39], ["S", 1.92, 1.7, 3.39]], "-3": [["S", 2.0, -0.39, 0.74], ["S", -2.01, -0.37, 0.72], ["S", -0.01, 0.49, -2.15], ["Sb", 0.0, 2.06, 1.42], ["S", -0.04, -3.21, 1.83], ["S", 1.92, 3.34, -0.15], ["S", -1.94, 3.34, -0.16], ["Sb", -3.78, -1.43, -0.69], ["Sb", 3.78, -1.45, -0.67], ["Sb", 1.84, -2.08, 3.06], ["S", 1.92, 1.57, 3.31], ["S", -1.93, 1.57, 3.31], ["Sb", -1.94, -2.12, 3.08], ["Sb", 1.83, -0.08, -3.86], ["Sb", -1.82, -0.08, -3.88], ["S", 1.89, -2.41, -3.05]]}}}, "notes": {"on all the methods": ["Charges from +3 to −3 were calculated, in a supercell of 60 atoms whose images lie 11.2 Å apart. There, at one mean-value k-point, away from Γ, VASP relaxed 190 defect structures with PBEsol, and then, with r²SCAN+rVV10, the best at each charge that the defect held. A relaxation stops, often at its first step in the second functional, once it is predicted to gain under 4 meV more in the first or 8 meV in the second (16 after its first step), and that gain is counted. One that runs out of steps may have up to 50 meV left. The size correction (after Kumagai and Oba) uses a static permittivity of 11 to 126 by axis. Of the structures in PBEsol, 84 began from random distortions on the reported site, at charges of +3, +2, +1, 0, −1, −2 and −3, and 17 of these came to no usable end. Where PBEsol left other forms near the best there, the lowest few were relaxed in r²SCAN+rVV10 too. Last, ten in PBEsol began from the best structure of a nearby charge, which led to a lower state at a charge of +3. That stage, with its finds carried to nearby charges, lowered the first supercell's own state by 0.70 eV at +3. Since the first supercell's size can decide between close structures, one more of them, at a charge of +3, was relaxed in r²SCAN+rVV10 in a larger one too. No clearly lower state came of that. Each of two sites of Sb had its own search through the charges. The numbers here are for the site Sb1, on which the defect costs least in r²SCAN+rVV10, to within 0.05 eV, at a charge of +1.", "The levels on the other site are only for information, and are from r²SCAN+rVV10's energies in the first supercell, counted from HSE06's valence-band top. On Sb2 it costs 0.29 eV less in mid-gap, and has (+1/0) at 0.17 eV; (0/−1) at 0.36 eV; (−1/−5) at 1.39 eV.", "Only the nearest neighbours are listed, so longer bonds may be left out.", "An element's sites are numbered in the order in which the structure lists them.", "Every value leaves out spin–orbit coupling, which in r²SCAN+rVV10 narrows the host's gap by 0.06 eV (4%).", "The host was relaxed with its symmetry kept. On a coarser k-mesh that both codes took, VASP's gap with the supercell's PAW files differs from our DFT code's in HSE06 by −0.042 eV (−2.3%), and in DD-RSH-CAM by −0.082 eV (−4.5%). The conduction-band bottom is set by our DFT code's gap, so depths below it from VASP's cells would change by as much against VASP's own.", "DD-RSH-CAM's share of exact exchange comes from the electronic permittivity in r²SCAN, and wasn't made self-consistent. Fitted to the screening in the random-phase approximation on r²SCAN's bands, its inverse range is 1.24 Å⁻¹.", "The search can still miss a lower structure. In 91 settled defects of a random sample, twelve further random starting structures at each charge that they held lowered the least energy at some Fermi level by over 0.1 eV in 11, in r²SCAN's first supercell. The median of those falls was 0.4 eV (17% of the gap), and the largest 1.9 eV. Counting unstable charges too, 27 of 424 states fell by over 0.1 eV. This record's values include no such further random structures.", "To scale any error here, 0.1 eV is 5.5% of this crystal's gap in HSE06. The tests and other runs of ours that the methods' notes cite mostly used earlier builds of the programs."], "on r²SCAN+rVV10": ["Aligned by the mean electrostatic potential, HSE06's valence-band top lies 0.23 eV below r²SCAN+rVV10's, and its conduction-band bottom 0.15 eV above r²SCAN+rVV10's, whose gap is 1.45 eV with the supercell's settings. Unless it is said below, a deep level stays put while those edges move, so its depth changes by that edge's shift.", "With r²SCAN+rVV10, VASP also relaxed the states that are stable or nearly so in a larger supercell, of 120 atoms whose images lie 16.0 Å apart, and corrected them likewise. That changed their energies by +0.28 eV at +3, −0.03 eV at +2, −0.08 eV at +1, −0.09 eV at 0, −0.14 eV at −1, +0.02 eV at −2 and +0.09 eV at −3. In that cell they and the perfect crystal were last relaxed with four k-points in place of one, which by itself changed their energies by up to 0.03 eV, except that a state with a trapped or a widely spread carrier kept one, and takes that change from a state without it. The results include those changes, while the structures and the relaxation that follows a capture are the first cell's. Any other charge takes the change of the nearest one that was repeated. Counting from the valence-band top, the first cell alone gave (+3/+1) at 0.47 eV; (+1/−1) at 0.58 eV; (−1/−2) at 1.07 eV; (−2/−3) at 1.36 eV. A still larger cell might move (+3/+1), (−1/−2) and the formation energy by up to as much again, either way.", "The level (+3/+1) takes more than one electron at once (negative U), and there the charge +2 lies 0.23 eV higher. The level (+1/−1) takes more than one electron at once (negative U), and there the charge 0 lies 0.23 eV higher.", "At a charge of −1, it has 4 S at 2.19 to 2.26 Å, where Sb had 3 S at 2.54 Å, and lies 1.0 Å off the site, and one S atom has moved 0.8 Å towards the defect's site. At a charge of −2, with one unpaired electron and 79% of the atoms' spin on one Ni, it has 3 S at 2.19 Å, where Sb had 3 S at 2.54 Å, and lies 1.5 Å off the site. At a charge of +1, it has 4 S at 2.15 to 2.18 Å, where Sb had 3 S at 2.54 Å, and lies 1.1 Å off the site, and one S atom has moved 1.4 Å off its site, and two S have formed a bond of 2.03 Å. At a charge of −3, it has 3 S at 2.17 to 2.20 Å and 1 Sb at 2.50 Å, where Sb had 3 S at 2.54 Å, and lies 1.6 Å off the site. At a charge of +3, it has 4 S at 2.10 to 2.19 Å, where Sb had 3 S at 2.54 Å, and lies 1.4 Å off the site, and one S atom has moved 2.1 Å off its site, and two S have formed a bond of 2.01 Å.", "At a charge of +1 the defect can capture an electron from the conduction-band bottom, which frees 1.05 eV. The atoms then move, by 11.6 amu^½ Å in mass-weighted distance, and give 0.98 eV to phonons, so the emission peaks at 0.06 eV. Of that relaxation, 0.13 eV is the correction for the cell's size, mostly for the ions' polarisation beyond it. The motion and its forces are only those within the cell. Any error in HSE06's gap passes into these energies. So this capture's relaxation probably includes a step from one well to another, which one pair of parabolas doesn't describe, and no phonon energy, Huang–Rhys factor, barrier or width is given. This capture is at the level (+1/0), 0.78 eV above the valence-band top and 1.05 eV below the conduction-band bottom. That isn't among the levels above, since the state at a charge of 0 misses being stable by 0.23 eV where it comes nearest. In that state, with one unpaired electron and 52% of the atoms' spin on one Ni, it has 4 S at 2.19 to 2.27 Å, where Sb had 3 S at 2.54 Å, and lies 1.1 Å off the site, and one S atom has moved 0.7 Å towards the defect's site. This isn't the light of a transition within Ni's own d or f shells, which wasn't calculated. By these energies so much of what the capture frees goes to phonons that it would hardly give light, so its peak is only for information. In our tests of an earlier version of this method in GaN, emission peaks were 0.15 to 0.9 eV too low, or 4 to 26% of its gap.", "At a charge of +3 at least one starting structure didn't settle, or moved atoms too far out for this cell, and is left out. Where Ni has a partly filled d or f shell, its levels are less sure, since r²SCAN misplaces such a shell. That near the valence-band top, and at so high a charge, (+3/+1) may not lie in the gap at all, given the error of the correction for the cell's size.", "With the Fermi level less than 0.32 eV below the conduction-band bottom its energy is below zero, so it would form until it had pushed the Fermi level back.", "The charge −2 is stable by only 0.10 eV, which is within this method's error, so it may not be stable at all.", "The chemical potentials rest on energies at 0 K in r²SCAN+rVV10, by our DFT code, of the elements, the host and any competing phases, each relaxed within its symmetry and searched for lower magnetic states in small cells. Those phases were picked from lists of known and predicted crystals by earlier calculations and learned potentials' estimates, so one may have been missed. Unmeasured cells that seem to be only the host with a little of the guest weren't counted."], "on HSE06": ["Our DFT code then relaxed the perfect cell and twelve of the defect's structures in HSE06, on the same lattice but without dispersion forces. The perfect cell's atoms moved by up to 0.03 Å, which gained 0.14 eV, and the defect's structures were given the same moves beforehand. The valence-band top and the gap of 1.84 eV are HSE06's by our DFT code for the crystal's own cell, whose atoms were relaxed likewise, but on a k-mesh and with its symmetry kept. That widened the gap by 0.01 eV.", "At each structure's end our DFT code searched for a lower electronic state, with the net spin free. The atoms were held in that search, so it can miss a state that is lower only once they have moved. At a charge of −3 the state that counts is that search's, with opposed moments and no net spin, and lies 0.16 eV below the state with no net spin from which the search began, which is part of its gain on relaxing.", "At a charge of +3 the defect was also relaxed from the structure and spin that it has in DD-RSH-CAM, which gave no clearly lower state that it holds tightly. At a charge of +1 the defect was also relaxed from the structure and spin that it has in DD-RSH-CAM, which gave no clearly lower state that it holds tightly. At a charge of −1 the defect was also relaxed from the structure and spin that it has in DD-RSH-CAM, which gave the state that counts, whose gain on relaxing is from there. At a charge of −3 the defect was also relaxed from the structure and spin that it has in DD-RSH-CAM, which gave no clearly lower state that it holds tightly.", "With r²SCAN+rVV10, VASP also relaxed the states that are stable or nearly so in a larger supercell, of 120 atoms whose images lie 16.0 Å apart, and corrected them likewise. That changed their energies by +0.28 eV at +3, −0.03 eV at +2, −0.08 eV at +1, −0.09 eV at 0, −0.14 eV at −1, +0.02 eV at −2 and +0.09 eV at −3. In that cell they and the perfect crystal were last relaxed with four k-points in place of one, which by itself changed their energies by up to 0.03 eV, except that a state with a trapped or a widely spread carrier kept one, and takes that change from a state without it. HSE06 wasn't run in that cell, and its energies at those charges are given the same changes. A still larger cell might move a level by up to as much again, either way. Any other charge takes the change of the nearest one that was repeated.", "As the Fermi level rises through the gap, the defect's charge seems to go from +3 to +1, then −1, then −2. (+3/+1) isn't settled, and came out 0.27 eV above the valence-band top and 1.57 eV below the conduction-band bottom. It takes more than one electron at once (negative U), and there the charge +2 lies 0.11 eV higher. (+1/−1) isn't settled: at a charge of 0, a further hole may well be held like the one before it, but this method can't show by how much. Whatever that state's energy, the charges +1 and −1 cross 0.46 eV above the valence-band top and 1.38 eV below the conduction-band bottom, so the acceptor level is at least that deep. The charge of +1 may not be stable at all, since the state at a charge of 0 may lie lower. (−1/−2) lies 1.36 eV above the valence-band top and 0.48 eV below the conduction-band bottom.", "Counting from the valence-band top, the study from r²SCAN+rVV10's energies, in HSE06's gap of 1.83 eV on r²SCAN's structure, has (+3/+1) at 0.29 eV; (+1/−1) at 0.55 eV; (−1/−2) at 1.23 eV; (−2/−3) at 1.42 eV.", "At a charge of −1, with two unpaired electrons and 80% of the atoms' spin on one Ni, it has 4 S at 2.33 to 2.46 Å, where Sb had 3 S at 2.50 to 2.53 Å, and lies 0.6 Å off the site. At a charge of −2, with one unpaired electron and 88% of the atoms' spin on one Ni, it has 3 S at 2.27 Å, where Sb had 3 S at 2.50 to 2.53 Å, and lies 1.3 Å off the site. At a charge of +1, it has 4 S at 2.17 to 2.21 Å, where Sb had 3 S at 2.50 to 2.53 Å, and lies 1.1 Å off the site, and one S atom has moved 1.4 Å off its site, and two S have formed a bond of 2.03 Å. At a charge of +3, it has 4 S at 2.11 to 2.20 Å, where Sb had 3 S at 2.50 to 2.53 Å, and lies 1.5 Å off the site, and one S atom has moved 2.2 Å off its site, and two S have formed a bond of 2.01 Å.", "The defect's own relaxation in HSE06 gained 0.09 eV at +3, 0.06 eV at +2, 0.04 eV at +1, 0.10 eV at 0, 0.04 eV at −1, 0.15 eV at −2 and 0.26 eV at −3.", "At a charge of −2 the defect can capture a hole from the valence-band top, which frees 1.36 eV. The atoms then move, by 9.1 amu^½ Å in mass-weighted distance, and give 0.60 eV to phonons, so the emission peaks at 0.76 eV. Of that relaxation, 0.14 eV is the correction for the cell's size, mostly for the ions' polarisation beyond it. The motion and its forces are only those within the cell. By the forces that set off that motion, the phonons' mean energy is 15 meV, and so the Huang–Rhys factor is 40. That makes the band 0.22 eV wide at half its height in the cold, and 0.42 eV at 300 K. The two states' parabolas cross 0.24 eV up, which is the classical barrier to capture without light. Any error in HSE06's gap passes into these energies. Stiff modes rule the phonons' mean energy, so the Huang–Rhys factor is a lower bound. This isn't the light of a transition within Ni's own d or f shells, which wasn't calculated. This hybrid's light, as it's calculated here, wasn't checked against measurement. This capture's relaxation rests on one k-point in the first supercell, and has no usable check on more. ", "At a charge of +3 at least one starting structure didn't settle, or moved atoms too far out for this cell, and is left out. Where Ni has a partly filled d or f shell, its levels are less sure, since its starting structures and spins come from semilocal functionals, and a hybrid too can misplace such a shell. That near the valence-band top, and at so high a charge, (+3/+1) may not lie in the gap at all, given the error of the correction for the cell's size.", "These further numbers aren't settled. By HSE06's own states, at +3, +2, +1, 0, −1, −2 and −3, (0/−1) lies 0.17 eV inside the valence band. The energy of so spread a hole depends on the cell. At its one k-point, the perfect crystal's highest filled level lies 0.21 eV below the valence-band top, and the hole gains up to 0.09 eV by exchange with itself."], "on DD-RSH-CAM": ["Our DFT code then relaxed the perfect cell and 13 of the defect's structures in DD-RSH-CAM, on the same lattice but without dispersion forces. The perfect cell's atoms moved by up to 0.03 Å, which gained 0.10 eV, and the defect's structures were given the same moves beforehand. The valence-band top and the gap of 1.81 eV are DD-RSH-CAM's by our DFT code for the crystal's own cell, whose atoms were relaxed likewise, but on a k-mesh and with its symmetry kept. That widened the gap by 0.01 eV. DD-RSH-CAM's share of exact exchange falls from 100% at short range to 9% at long range, which is the inverse of the crystal's electronic permittivity, and is half way between at 0.4 Å.", "At each structure's end our DFT code searched for a lower electronic state, with the net spin free. The atoms were held in that search, so it can miss a state that is lower only once they have moved. At a charge of +3 the state that counts is that search's, with two unpaired electrons, and lies 1.04 eV below the state with no net spin from which the search began, which is part of its gain on relaxing. At a charge of +2 the state that counts is that search's, with three unpaired electrons, and lies 0.76 eV below the state with one unpaired electron from which the search began, which is part of its gain on relaxing. At a charge of +1 the state that counts is that search's, with two unpaired electrons, and lies 1.40 eV below the state with no net spin from which the search began, which is part of its gain on relaxing. At a charge of 0 the state that counts is that search's, with one unpaired electron, and lies 0.96 eV below the state with one unpaired electron from which the search began, which is part of its gain on relaxing. At a charge of −1 the state that counts is that search's, with two unpaired electrons, and lies 1.71 eV below the state with no net spin from which the search began, which is part of its gain on relaxing. At a charge of −3 the state that counts is that search's, with two unpaired electrons, and lies 1.60 eV below the state with no net spin from which the search began, which is part of its gain on relaxing.", "At a charge of +3 the defect was also relaxed from the structure and spin that it has in HSE06, which gave no clearly lower state that it holds tightly. At a charge of +1 the defect was also relaxed from the structure and spin that it has in HSE06, which gave no clearly lower state that it holds tightly. At a charge of −1 the defect was also relaxed from the structure and spin that it has in HSE06, which gave no clearly lower state that it holds tightly. At a charge of −2 the defect was also relaxed from the structure and spin that it has in HSE06, which gave no clearly lower state that it holds tightly. At a charge of −3 the defect was also relaxed from the structure and spin that it has in HSE06, which gave no clearly lower state that it holds tightly.", "With r²SCAN+rVV10, VASP also relaxed the states that are stable or nearly so in a larger supercell, of 120 atoms whose images lie 16.0 Å apart, and corrected them likewise. That changed their energies by +0.28 eV at +3, −0.03 eV at +2, −0.08 eV at +1, −0.09 eV at 0, −0.14 eV at −1, +0.02 eV at −2 and +0.09 eV at −3. In that cell they and the perfect crystal were last relaxed with four k-points in place of one, which by itself changed their energies by up to 0.03 eV, except that a state with a trapped or a widely spread carrier kept one, and takes that change from a state without it. DD-RSH-CAM wasn't run in that cell, and its energies at those charges are given the same changes. A still larger cell might move a level by up to as much again, either way. Any other charge takes the change of the nearest one that was repeated.", "As the Fermi level rises through the gap, the defect's charge seems to go from +3 to +1, then −1. (+3/+1) isn't settled, and came out 0.05 eV above the valence-band top and 1.76 eV below the conduction-band bottom. It takes more than one electron at once (negative U), and there the charge +2 lies 0.17 eV higher. (+1/−1) isn't settled: at a charge of 0, a further hole may well be held like the one before it, but this method can't show by how much. Whatever that state's energy, the charges +1 and −1 cross 0.33 eV above the valence-band top and 1.48 eV below the conduction-band bottom, so the acceptor level is at least that deep. The charge of +1 may not be stable at all, since the state at a charge of 0 may lie lower.", "Counting from the valence-band top, the study from r²SCAN+rVV10's energies, in HSE06's gap of 1.8 eV, has (+3/+1) at 0.29 eV; (+1/−1) at 0.55 eV; (−1/−2) at 1.23 eV; (−2/−3) at 1.42 eV. That puts (+3/+1) 1.54 eV, (+1/−1) 1.28 eV, (−1/−2) 0.59 eV and (−2/−3) 0.40 eV below HSE06's conduction-band bottom.", "At a charge of −1, with two unpaired electrons and 92% of the atoms' spin on one Ni, it has 4 S at 2.38 to 2.51 Å, where Sb had 3 S at 2.50 to 2.53 Å, and lies 0.6 Å off the site. At a charge of +1, with two unpaired electrons and 90% of the atoms' spin on one Ni, it has 4 S at 2.34 to 2.43 Å, where Sb had 3 S at 2.50 to 2.53 Å, and lies 0.7 Å off the site, and one S atom has moved 1.1 Å off its site, and two S have formed a bond of 2.08 Å. At a charge of +3, with two unpaired electrons and 89% of the atoms' spin on one Ni, it has 4 S at 2.32 to 2.38 Å, where Sb had 3 S at 2.50 to 2.53 Å, and lies 1.3 Å off the site, and one S atom has moved 2.2 Å off its site, and two S have formed a bond of 2.05 Å.", "The defect's own relaxation in DD-RSH-CAM gained 1.18 eV at +3, 1.08 eV at +2, 1.52 eV at +1, 1.49 eV at 0, 1.89 eV at −1, 0.37 eV at −2 and 2.05 eV at −3.", "The following capture's numbers are only for information, and aren't settled, since one of its two states isn't counted as stable. At a charge of +3 the defect can capture an electron from the conduction-band bottom, which frees 1.60 eV. Of that relaxation, 0.03 eV is the correction for the cell's size, mostly for the ions' polarisation beyond it. The motion and its forces are only those within the cell. By the forces that set off that motion, the phonons' mean energy is 23 meV, and so the Huang–Rhys factor is 25. That makes the band 0.27 eV wide at half its height in the cold, and 0.42 eV at 300 K. The two states' parabolas cross 0.44 eV up, which is the classical barrier to capture without light. Any error in DD-RSH-CAM's gap passes into these energies. This capture is at the level (+3/+2), 0.21 eV above the valence-band top and 1.60 eV below the conduction-band bottom. That isn't among the levels above, since the state at a charge of +2 misses being stable by 0.17 eV where it comes nearest. In that state, with three unpaired electrons and 60% of the atoms' spin on one Ni, it has 4 S at 2.33 to 2.47 Å, where Sb had 3 S at 2.50 to 2.53 Å, and lies 0.9 Å off the site, and one S atom has moved 1.6 Å off its site, and two S have formed a bond of 2.05 Å.", "At a charge of +3 at least one starting structure didn't settle, or moved atoms too far out for this cell, and is left out. Where Ni has a partly filled d or f shell, its levels are less sure, since its starting structures and spins come from semilocal functionals, and a hybrid too can misplace such a shell. That near the valence-band top, and at so high a charge, (+3/+1) may not lie in the gap at all, given the error of the correction for the cell's size.", "These further numbers aren't settled. By DD-RSH-CAM's own states, at +3, +2, +1, 0, −1, −2 and −3, (0/−1) lies 0.00 eV inside the valence band. The energy of so spread a hole depends on the cell. At its one k-point, the perfect crystal's highest filled level lies 0.22 eV below the valence-band top, and the hole gains up to 0.15 eV by exchange with itself."]}, "run_times": ["HSE06 single point, with a search for lower states, in our DFT code, 2 runs (60 atoms): 409 to 503 s each on 8 vCPUs (AMD EPYC, Intel Xeon).", "HSE06 relaxation, with a search for lower states, in our DFT code, 13 runs (60 atoms): 423 to 5,894 s each on 8 vCPUs (AMD EPYC, Intel Xeon).", "HSE06 band edges of the host in our DFT code, 2 runs (20 atoms): 41 to 46 s each on 16 vCPUs (AMD EPYC).", "HSE06 relaxation of the host's own cell in our DFT code (20 atoms): 162 s on 8 vCPUs (Intel Xeon).", "DD-RSH-CAM single point, with a search for lower states, in our DFT code, 2 runs (60 atoms): 681 to 4,958 s each on 8 vCPUs (Intel Xeon).", "DD-RSH-CAM relaxation, with a search for lower states, in our DFT code, 15 runs (60 atoms): 344 to 16,766 s each on 8 vCPUs (AMD EPYC, Intel Xeon).", "DD-RSH-CAM band edges of the host in our DFT code, 2 runs (20 atoms): 74 to 147 s each on 16 vCPUs (Intel Xeon).", "DD-RSH-CAM relaxation of the host's own cell in our DFT code (20 atoms): 129 s on 8 vCPUs (AMD EPYC).", "HSE06 single point of a reference in our DFT code, 2 runs (1 to 2 atoms): 64 to 94 s each on 8 vCPUs (AMD EPYC, Intel Xeon).", "r²SCAN+rVV10 single point, with a search for lower states, in our DFT code, 6 runs (60 atoms): 76 to 93 s each on 8 vCPUs (AMD EPYC, Intel Xeon).", "r²SCAN+rVV10 single point of a reference in our DFT code, 2 runs (1 to 2 atoms): 5 to 8 s each on 8 vCPUs (AMD EPYC, Intel Xeon).", "G₀W₀ of the host in our DFT code (20 atoms): 61 s on 16 vCPUs (Intel Xeon).", "G₀W₀ of a doped supercell in our DFT code, 3 runs (60 atoms): 82 to 414 s each on 16 vCPUs (AMD EPYC, Intel Xeon)."]}